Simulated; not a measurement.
{"material": "amorphous SiO₂/largely crystalline HfO₂ with an oxide layer of 75% Po and 25% In", "family": "dipole layers between amorphous silica and largely crystalline hafnia", "design": {"dopant": "Po", "codopant": "In", "share": 25}, "added_cations_1e14_per_cm2": {"In": 1.81, "Po": 5.44}, "method": "Learned potentials made this structure. NEP89 quenched the two films, and PET-MAD relaxed them, and then, with every mass set to 25 u, melted the middle of the stack at 5000 K, held it at 3200 K for 4.5 ps, cooled it to 1400 K in 9 ps and then to 100 K, and relaxed it. r²SCAN at 500 eV (PAW, Γ point, dipole correction) then relaxed it for up to 12 steps, towards 0.12 eV/Å. Atoms tagged 0 stayed where the potentials put them, and those tagged 2 moved as one body. The undoped stacks' and crystalline oxides' values were calculated beforehand in the DFT code, with the same PAW files. A threshold shift is the vacuum step of a blank, which is the same stack with a layer of HfO₂, less this stack's.", "check_against_measurements": "This method missed its check: for six elements, differences between mean shifts were 0.32 V off, where 0.25 was allowed and predicting no change gives 0.44. That supports a large change's direction, and not its size. The other quantities are unchecked. No measured shift was compared for In. No measured shift was compared for Po.", "limits": "There is no silicon channel, gate metal or fixed charge, and the layer was put at the interface by hand. The potentials have no explicit long-range electrostatics. PET-MAD's energies favour large dipoles more than r²SCAN's do, so it probably exaggerates differences between layers. The slab's free faces can set its gap. The melt's height is fixed by an assumed volume for each oxide, which the added thickness mostly repeats.", "note": "This is one small glass. Its step scatters from glass to glass by 0.6 to 1.2 V, depending on the layer, so only the mean of many is a prediction. A state's shares are as the DFT code divides it among the atoms, and another division would give other shares.", "zero_of_the_shifts": "The blank only adds HfO₂ to HfO₂, which should shift nothing, yet its vacuum step lies 0.26 ± 0.05 V from that of the stack with no layer, for an unknown cause. So the zero of these shifts is unsure by about that much, and those from the blank were mostly more negative than the measured ones.", "threshold_shift_of_all_cells_V": {"mean": -0.716, "standard_error": 0.068, "cells": 125, "mean_from_the_stack_with_no_layer": -0.455}, "r2SCAN": {"vacuum_step_hafnia_less_silica_eV": -1.297, "slab_gap_eV": 3.417, "highest_filled_state_shares": {"O": 0.96, "Si": 0.0, "Hf": 0.04, "Po": 0.0, "In": 0.0}, "lowest_empty_state_shares": {"O": 0.51, "Si": 0.01, "Hf": 0.05, "Po": 0.29, "In": 0.14}, "threshold_shift_V": -0.647, "largest_force_left_eV_per_angstrom": 1.169, "dopants": {"In": {"effective_coordination_number": 5.62, "oxygen_bond_angstrom": 2.178, "share_of_its_oxygens_on_Si": 0.25, "share_of_its_oxygens_on_Hf": 0.75}, "Po": {"effective_coordination_number": 4.1, "oxygen_bond_angstrom": 2.125, "share_of_its_oxygens_on_Si": 0.44, "share_of_its_oxygens_on_Hf": 0.52}}, "Si_O_Si_bridges": 40, "oxygens_on_one_Si": 16, "O_O_bonds": 0}, "structure_from_the_learned_potentials": {"cell_angstrom": [10.5, 10.5, 30.0], "elements": "O O O O O Si Si O Si Si Si Si O O O O O O Si O O O Si O Si Si O Si Si O O O O O O Si O O O O Si O O O O Si Si Si O O O Si Si Si O O O O O O O Si O O O Si O O Si Si O O Hf Hf O Hf Hf O Hf O O O O O Hf O O O O Hf O O Hf Hf Hf Hf Hf O Hf O O Hf Hf O O O O O O O O Hf O O Hf O Hf O O O O O Hf O O Hf O O O O O Hf O O O O Hf O Hf O O O Hf O O Po O O In Po O O O Po O Po O O O O O O In O O Po Po", "tags": "11100010101011010011110001001100010111001110101101010011110111000111000021212112221112111112212111112221211122222222222121111112212221112112122211111111111111111111111", "positions_angstrom": [[9.213, 9.753, 10.836], [1.645, 7.665, 10.418], [9.417, 5.807, 13.411], [3.056, 2.138, 5.589], [9.836, 2.84, 7.882], [6.588, 8.017, 8.839], [9.302, 5.339, 11.827], [6.633, 6.939, 7.634], [2.971, 8.236, 9.701], [5.746, 5.693, 7.147], [3.892, 4.615, 12.635], [9.728, 3.36, 6.328], [10.287, 8.266, 8.866], [4.758, 7.388, 15.122], [7.892, 8.933, 8.684], [0.551, 1.936, 12.827], [4.562, 0.267, 6.756], [6.863, 2.815, 7.822], [6.483, 6.168, 11.502], [0.663, 10.385, 14.457], [3.906, 3.099, 12.097], [6.477, 7.139, 10.202], [1.737, 2.535, 6.423], [1.404, 1.349, 7.499], [3.181, 6.99, 7.002], [0.33, 6.994, 9.733], [0.522, 5.616, 8.831], [4.098, 9.515, 7.623], [7.749, 1.892, 12.961], [4.303, 9.345, 13.281], [2.936, 9.624, 8.775], [5.341, 8.984, 8.512], [10.031, 4.957, 6.453], [8.7, 2.025, 11.66], [1.696, 6.51, 6.601], [10.266, 2.432, 11.479], [4.046, 8.492, 10.88], [2.656, 6.433, 16.767], [3.284, 7.019, 8.637], [5.412, 4.876, 8.508], [3.699, 8.357, 14.383], [0.367, 1.838, 10.069], [7.917, 8.218, 14.904], [1.871, 3.975, 7.191], [2.379, 5.184, 12.554], [6.883, 3.196, 6.227], [0.326, 2.937, 17.028], [0.998, 1.509, 14.341], [3.531, 8.483, 6.5], [2.539, 1.882, 14.592], [0.426, 2.668, 5.467], [4.771, 9.634, 11.763], [5.512, 3.273, 8.622], [0.095, 1.511, 8.454], [9.806, 6.605, 10.931], [6.869, 7.125, 12.771], [10.225, 4.063, 11.482], [9.462, 3.897, 17.008], [6.562, 4.777, 6.098], [4.323, 0.62, 11.295], [7.651, 9.521, 18.846], [9.266, 9.493, 9.233], [9.449, 0.382, 8.357], [4.343, 6.039, 6.422], [8.344, 2.953, 5.62], [4.991, 2.084, 11.49], [5.537, 2.71, 10.11], [6.4, 9.626, 11.617], [0.892, 5.282, 7.293], [4.426, 1.811, 6.38], [4.299, 2.592, 7.803], [5.72, 2.302, 5.532], [7.429, 1.782, 24.103], [0.372, 3.069, 20.398], [2.176, 0.639, 24.522], [0.362, 8.03, 20.296], [3.928, 1.789, 24.103], [5.653, 9.413, 20.799], [2.174, 0.216, 19.2], [2.173, 5.892, 24.53], [0.426, 3.042, 22.524], [9.176, 8.332, 24.472], [0.426, 4.565, 18.987], [2.046, 1.746, 20.501], [3.797, 2.99, 20.358], [5.681, 0.638, 24.526], [7.565, 1.748, 18.483], [3.95, 4.429, 18.924], [2.288, 9.463, 20.864], [7.561, 2.953, 20.392], [6.73, 4.537, 16.263], [0.424, 5.568, 22.716], [3.924, 7.042, 24.1], [7.817, 8.441, 17.053], [9.177, 9.7, 22.994], [5.755, 5.515, 19.312], [7.45, 8.182, 20.401], [5.663, 4.204, 20.892], [9.191, 5.708, 18.498], [9.136, 6.883, 20.258], [9.174, 5.89, 24.533], [0.426, 1.785, 24.103], [5.678, 9.703, 22.997], [5.669, 1.856, 20.235], [5.676, 5.894, 24.53], [2.222, 6.96, 20.241], [5.749, 6.884, 20.744], [9.224, 1.747, 20.525], [7.429, 0.317, 22.705], [5.676, 3.081, 24.477], [9.177, 3.077, 24.486], [2.175, 9.706, 22.994], [2.173, 8.333, 24.466], [0.425, 8.294, 22.513], [7.427, 7.039, 24.102], [0.425, 0.32, 22.708], [9.176, 4.449, 23.011], [7.436, 3.04, 22.524], [5.672, 8.335, 24.472], [0.396, 6.962, 18.444], [3.927, 8.294, 22.514], [0.23, 1.996, 18.395], [2.154, 5.668, 18.661], [0.093, 2.156, 15.577], [1.83, 0.424, 17.104], [4.209, 8.023, 17.002], [9.201, 9.352, 20.9], [7.431, 8.289, 22.516], [3.925, 5.567, 22.717], [3.67, 1.637, 18.603], [3.93, 0.32, 22.71], [5.676, 4.455, 23.008], [2.178, 3.08, 24.478], [3.636, 9.336, 18.65], [9.185, 4.196, 20.942], [8.005, 3.028, 14.095], [0.424, 7.041, 24.1], [4.32, 6.898, 18.678], [4.01, 8.162, 20.393], [9.175, 0.634, 24.524], [7.501, 4.453, 19.007], [7.428, 5.566, 22.716], [2.173, 4.453, 23.006], [3.928, 3.042, 22.521], [6.209, 1.977, 12.523], [2.169, 5.552, 14.67], [8.803, 6.596, 16.608], [2.398, 7.466, 13.931], [3.316, 2.072, 16.468], [8.134, 9.14, 12.576], [3.145, 9.219, 15.682], [0.489, 9.6, 18.967], [8.027, 0.412, 13.622], [7.602, 2.805, 16.21], [5.941, 8.986, 16.913], [7.75, 6.179, 14.685], [2.178, 4.228, 20.873], [5.078, 5.428, 11.842], [7.719, 5.089, 11.434], [5.43, 1.823, 16.674], [4.044, 4.726, 14.312], [1.829, 3.613, 16.937], [9.263, 0.353, 18.989], [9.312, 9.897, 16.874], [7.248, 7.001, 18.561], [0.797, 9.403, 16.25], [5.711, 0.678, 18.501]]}, "structure_after_r2SCAN": {"cell_angstrom": [10.5, 10.5, 30.0], "elements": "O O O O O Si Si O Si Si Si Si O O O O O O Si O O O Si O Si Si O Si Si O O O O O O Si O O O O Si O O O O Si Si Si O O O Si Si Si O O O O O O O Si O O O Si O O Si Si O O Hf Hf O Hf Hf O Hf O O O O O Hf O O O O Hf O O Hf Hf Hf Hf Hf O Hf O O Hf Hf O O O O O O O O Hf O O Hf O Hf O O O O O Hf O O Hf O O O O O Hf O O O O Hf O Hf O O O Hf O O Po O O In Po O O O Po O Po O O O O O O In O O Po Po", "tags": "11100010101011010011110001001100010111001110101101010011110111000111000021212112221112111112212111112221211122222222222121111112212221112112122211111111111111111111111", "positions_angstrom": [[9.301, 9.753, 10.782], [1.627, 7.687, 10.405], [9.543, 5.761, 13.278], [3.056, 2.138, 5.589], [9.836, 2.84, 7.882], [6.588, 8.017, 8.839], [9.359, 5.325, 11.692], [6.633, 6.939, 7.634], [2.96, 8.236, 9.688], [5.746, 5.693, 7.147], [3.938, 4.626, 12.545], [9.728, 3.36, 6.328], [10.305, 8.267, 8.782], [5.067, 7.427, 14.754], [7.892, 8.933, 8.684], [0.808, 2.016, 12.67], [4.562, 0.267, 6.756], [6.863, 2.815, 7.822], [6.555, 6.138, 11.445], [1.056, 10.434, 14.245], [3.939, 3.116, 12.006], [6.488, 7.13, 10.181], [1.737, 2.535, 6.423], [1.404, 1.349, 7.499], [3.181, 6.99, 7.002], [0.334, 7.017, 9.678], [0.522, 5.616, 8.831], [4.098, 9.515, 7.623], [7.78, 1.921, 12.966], [4.348, 9.496, 13.142], [2.936, 9.624, 8.775], [5.341, 8.984, 8.512], [10.031, 4.957, 6.453], [8.823, 2.062, 11.733], [1.696, 6.51, 6.601], [10.37, 2.461, 11.429], [4.055, 8.494, 10.844], [3.111, 6.394, 16.505], [3.284, 7.019, 8.637], [5.412, 4.876, 8.508], [3.888, 8.373, 14.186], [0.415, 1.82, 10.036], [8.17, 8.274, 14.641], [1.871, 3.975, 7.191], [2.462, 5.262, 12.45], [6.883, 3.196, 6.227], [0.727, 3.083, 16.724], [1.368, 1.554, 14.129], [3.531, 8.483, 6.5], [2.916, 1.894, 14.358], [0.426, 2.668, 5.467], [4.815, 9.69, 11.619], [5.512, 3.273, 8.622], [0.095, 1.511, 8.454], [9.769, 6.651, 10.844], [7.029, 7.098, 12.677], [10.307, 4.087, 11.33], [10.057, 4.217, 16.674], [6.562, 4.777, 6.098], [4.382, 0.66, 11.114], [8.099, 9.545, 18.571], [9.288, 9.485, 9.184], [9.449, 0.382, 8.357], [4.343, 6.039, 6.422], [8.344, 2.953, 5.62], [5.04, 2.105, 11.439], [5.649, 2.755, 10.107], [6.438, 9.616, 11.478], [0.892, 5.282, 7.293], [4.426, 1.811, 6.38], [4.299, 2.592, 7.803], [5.72, 2.302, 5.532], [7.984, 1.774, 23.736], [0.88, 3.075, 20.055], [2.731, 0.63, 24.155], [0.897, 8.042, 19.942], [4.483, 1.781, 23.736], [6.16, 9.45, 20.361], [2.751, 0.21, 18.89], [2.728, 5.884, 24.163], [0.98, 3.034, 22.157], [9.731, 8.324, 24.105], [0.978, 4.643, 18.749], [2.543, 1.745, 20.144], [4.365, 2.957, 20.006], [6.235, 0.63, 24.159], [7.99, 1.673, 18.253], [4.512, 4.347, 18.519], [2.823, 9.434, 20.509], [8.099, 2.927, 20.068], [6.761, 4.818, 16.337], [0.978, 5.559, 22.349], [4.478, 7.034, 23.733], [8.308, 8.486, 16.734], [9.731, 9.692, 22.626], [6.321, 5.462, 18.844], [8.032, 8.097, 20.064], [6.221, 4.19, 20.466], [9.781, 5.723, 18.069], [9.702, 6.872, 19.932], [9.728, 5.882, 24.166], [0.98, 1.777, 23.736], [6.232, 9.695, 22.63], [6.195, 1.741, 20.076], [6.23, 5.886, 24.162], [2.748, 6.948, 19.918], [6.315, 6.88, 20.326], [9.762, 1.718, 20.247], [7.983, 0.309, 22.338], [6.23, 3.072, 24.11], [9.732, 3.069, 24.118], [2.73, 9.698, 22.627], [2.727, 8.325, 24.099], [0.98, 8.285, 22.146], [7.981, 7.031, 23.735], [0.98, 0.312, 22.34], [9.73, 4.441, 22.644], [7.99, 3.032, 22.157], [6.227, 8.326, 24.105], [0.908, 7.016, 18.065], [4.481, 8.286, 22.147], [0.551, 2.141, 18.065], [2.73, 5.578, 18.413], [0.48, 2.254, 15.33], [2.287, 0.556, 16.862], [4.686, 7.981, 16.69], [9.759, 9.351, 20.515], [7.985, 8.281, 22.149], [4.48, 5.558, 22.35], [4.26, 1.585, 18.318], [4.484, 0.312, 22.343], [6.231, 4.446, 22.641], [2.732, 3.072, 24.11], [4.184, 9.291, 18.335], [9.7, 4.18, 20.58], [7.951, 3.077, 14.087], [0.979, 7.033, 23.732], [4.822, 6.824, 18.353], [4.536, 8.077, 20.053], [9.729, 0.625, 24.156], [8.084, 4.374, 18.605], [7.982, 5.558, 22.349], [2.728, 4.445, 22.639], [4.482, 3.034, 22.154], [6.254, 1.971, 12.476], [2.284, 5.597, 14.541], [9.292, 6.686, 16.197], [2.531, 7.52, 13.866], [3.81, 2.18, 16.186], [8.156, 9.215, 12.461], [3.478, 9.187, 15.569], [1.035, 9.622, 18.591], [8.034, 0.408, 13.563], [7.643, 3.029, 16.208], [6.408, 8.933, 16.653], [7.967, 6.234, 14.513], [2.769, 4.231, 20.464], [5.162, 5.418, 11.807], [7.776, 5.046, 11.352], [5.92, 1.976, 16.317], [4.087, 4.716, 14.228], [2.283, 3.674, 16.659], [9.78, 0.364, 18.687], [9.748, 9.959, 16.603], [7.848, 6.994, 18.204], [1.285, 9.491, 16.068], [6.264, 0.446, 18.461]]}, "run_times": ["melt and quench of 2 cells with the learned potential PET-MAD, 64 runs (167 atoms): 2,156 to 4,934 s each on 4 vCPUs (AMD EPYC, Intel Xeon).", "r²SCAN relaxation, 125 runs (167 atoms): 555 to 2,486 s each on 16 vCPUs (AMD EPYC, Intel Xeon).", "HSE06 single point, 4 runs (167 atoms): 668 to 1,699 s each on 16 vCPUs (AMD EPYC, Intel Xeon)."]}